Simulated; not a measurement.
{"formula": "C18H19N", "space_group": "C2", "property": "effective masses", "method": {"name": "r²SCAN+rVV10 without spin–orbit coupling or phonons, as the bare bands' conductivity masses, averaged over each edge's carriers at 300 K", "program": "The DFT code and BoltzTraP2 26.3.1"}, "notes": ["A carrier's mass is the harmonic mean over directions.", "The distance to the next band is the least at one k-point, among the states within 0.1 eV of the edge.", "A density-of-states mass gives the effective density of states at 300 K, and can lie under the conductivity mass where a band isn't parabolic.", "Coordinates of k are in the reciprocal axes of the conventional cell.", "The remaining notes are on the crystal's structure and ground state.", "In a crystal of molecules, the gap in r²SCAN+rVV10 was typically 35 to 45% narrower than by G₀W₀ in our tests."], "values": {"electron_mass_mₑ": 11, "electron_masses_by_direction_mₑ": {"at 12° from the normal to the ab plane": 8.1, "along b": 8.4, "at 12° from a": 49}, "electron_density_of_states_mass_mₑ": 11, "effective_density_of_conduction_states_at_300_K_per_cm3": 9.2e+20, "conduction_bottom_at": "near k = (0.08, 0.36, 0.47)", "distance_to_the_next_conduction_band_eV": 0.01, "hole_mass_mₑ": 18, "hole_masses_by_direction_mₑ": {"at 9° from a": 14, "at 9° from the normal to the ab plane": 22, "along b": 22}, "hole_density_of_states_mass_mₑ": 9.3, "effective_density_of_valence_states_at_300_K_per_cm3": 7.1e+20, "valence_top_at": "zone-boundary point k = (1, 0, −0.5)", "distance_to_the_next_valence_band_eV": 0.01}, "structure": {"cell": {"a": 17.41, "b": 6.177, "c": 12.384, "beta": 93.88}, "sites": [["C", "4c", 0.0031, -0.0082, 0.3189], ["C", "4c", 0.0652, 0.922, 0.1482], ["C", "4c", 0.0724, 0.0436, 0.2555], ["C", "4c", 0.0835, 0.4194, 0.3406], ["C", "4c", 0.0948, 0.2857, 0.239], ["C", "4c", 0.1202, 0.3095, 0.4398], ["C", "4c", 0.1216, 0.3979, 0.5427], ["C", "4c", 0.1309, 0.6393, 0.8756], ["C", "4c", 0.1327, 0.5726, 0.7685], ["C", "4c", 0.1543, 0.5, 0.9597], ["C", "4c", 0.1542, 0.1063, 0.4265], ["C", "4c", 0.155, 0.0205, 0.3139], ["C", "4c", 0.1561, 0.283, 0.6308], ["C", "4c", 0.1571, 0.3639, 0.7434], ["C", "4c", 0.18, 0.2118, 0.2423], ["C", "4c", 0.1804, 0.2938, 0.9354], ["C", "4c", 0.1817, 0.2263, 0.8288], ["C", "4c", 0.1864, 0.0032, 0.5184], ["H", "4c", 0.003, 0.8199, 0.3396], ["H", "4c", 0.0013, 0.083, 0.3941], ["H", "4c", 0.0157, 0.9833, 0.0982], ["H", "4c", 0.022, 0.4448, 0.3508], ["H", "4c", 0.05, 0.0262, 0.7302], ["H", "4c", 0.0555, 0.7494, 0.1615], ["H", "4c", 0.0695, 0.3653, 0.1661], ["H", "4c", 0.0955, 0.5551, 0.5541], ["H", "4c", 0.109, 0.5803, 0.3328], ["H", "4c", 0.1116, 0.8018, 0.8931], ["H", "4c", 0.116, 0.9387, 0.1019], ["H", "4c", 0.1166, 0.6873, 0.7049], ["H", "4c", 0.1532, 0.5523, 0.0431], ["H", "4c", 0.1849, 0.8655, 0.3097], ["H", "4c", 0.1979, 0.1566, 0.1646], ["H", "4c", 0.2002, 0.1844, 0.9997], ["H", "4c", 0.2015, 0.0655, 0.8098], ["H", "4c", 0.213, 0.8446, 0.5115], ["H", "4c", 0.2231, 0.3222, 0.2792], ["N", "4c", 0.1878, 0.0875, 0.6175]], "relaxed_in": "r²SCAN+rVV10", "starting_structure": "a measured one from the Crystallography Open Database"}, "ground_state": {"method": "r²SCAN+rVV10", "program": "dft", "energy_above_hull_meV_per_atom": 145, "magnetic_order": "none"}, "notes_on_the_results": {"notes": ["The remaining notes are on the crystal's structure and ground state.", "Its volume ends 6% smaller than in the measured structure from which it began. The calculation leaves out thermal and zero-point expansion."], "on_the_method": {"known_error": "We have no test on crystals of molecules or on bands as narrow as its electrons' and holes', whose masses depend strongly on the functional, and whose real carriers often hop as small polarons."}}, "run_times": {"this_property": ["r²SCAN+rVV10 single point with band energies, 5 runs (76 atoms, 16 k-points): from 8 s (bands at 1 k-point) to 3.4 min (bands at 320 k-points) on 16 vCPUs, summing to 8.4 min.", "BoltzTraP2, band interpolation and Boltzmann transport (76 atoms, 7 bands, 185 irreducible k-points): 4 s on 4 vCPUs (AMD EPYC).", "Together these used 2.2 vCPU-hours."]}}